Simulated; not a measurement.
{"formula": "SrC2O4·H2O", "space_group": "P-1", "property": "Seebeck coefficient against doping and temperature", "of": {"carriers": "electrons"}, "method": {"name": "Boltzmann equation at a constant relaxation time, on HSE06's bands with spin–orbit coupling, as our own script fitted them to its levels and r²SCAN's", "program": "The DFT code and BoltzTraP2 26.3.1", "known_error": "In our only tests with gaps over 1 eV in r²SCAN, on three oxides and TiCoSb, whose gaps reach 2.2 eV, it fell short of all 14 measured coefficients, typically by a third."}, "notes": ["BoltzTraP2 interpolated the bands from 281 k-points that symmetry leaves distinct, and misses further points near the edges by about 2 meV.", "Each mass is that of one parabolic band with as many electrons and the same conductivity or Seebeck coefficient.", "The values without an axis are for grains of all orientations side by side. In so low a symmetry the axes are the conductivity's principal ones, which are found anew at each doping and temperature.", "While one sign of carrier conducts, the coefficient depends on how the relaxation time changes with energy, and not on its length. The second set of values has scattering in proportion to the density of states, which in doped crystals missed measurements by more, nearly always falling short, and sometimes had the wrong sign.", "The highest power factor is sought among the dopings of 10¹⁷ to 10²¹ per cm³ that give the coefficient the carriers' own sign, and leave the Fermi level within 0.5 eV of the gap.", "Doping only moves the Fermi level in the static crystal's bands, which is crude at 10²¹ per cm³. Phonon drag and polarons are left out, and whether the crystal can be so doped or so heated isn't calculated.", "The remaining notes are on the crystal's structure and ground state.", "The gap in r²SCAN is typically 20 to 30% too narrow, by our tests."], "structure": {"cell": {"a": 6.501, "b": 6.518, "c": 6.522, "alpha": 77.93, "beta": 70.53, "gamma": 71.35}, "sites": [["Sr", "2i", 0.192, 0.1885, 0.4804], ["H", "2i", 0.283, 0.3131, 0.9918], ["H", "2i", 0.3262, 0.513, 0.0543], ["C", "2i", 0.0647, 0.0637, 0.0331], ["C", "2i", 0.3954, 0.6032, 0.5032], ["O", "2i", 0.0716, 0.0261, 0.2275], ["O", "2i", 0.1515, 0.1946, 0.8856], ["O", "2i", 0.2151, 0.572, 0.502], ["O", "2i", 0.3538, 0.357, 0.0824], ["O", "2i", 0.425, 0.7826, 0.5094]], "relaxed_in": "r²SCAN", "starting_structure": "a calculated one from the Materials Cloud three-dimensional crystals database, as copied in the data set Massive Atomic Diversity"}, "values": {"net_doping_per_cm3": [1e+18, 1e+19, 1e+20, 1e+21], "seebeck_coefficient_microvolt_per_K": {"300 K": [-677, -479, -284, -108], "600 K": [-743, -544, -346, -148], "900 K": [-769, -570, -372, -170]}, "seebeck_coefficient_with_scattering_by_density_of_states_microvolt_per_K": {"300 K": [-617, -419, -225, -60], "600 K": [-698, -499, -302, -110], "900 K": [-736, -538, -340, -142]}, "seebeck_coefficient_by_axis_microvolt_per_K": {"best conducting": {"300 K": [-683, -485, -290, -116], "600 K": [-748, -550, -351, -153], "900 K": [-772, -574, -375, -173]}, "second": {"300 K": [-670, -472, -276, -98], "600 K": [-733, -534, -336, -137], "900 K": [-760, -562, -363, -162]}, "third": {"300 K": [-658, -460, -263, -83], "600 K": [-737, -539, -341, -153], "900 K": [-773, -575, -377, -180]}}, "conductivity_over_relaxation_time_1e18_per_ohm_m_s": {"300 K": [0.0072, 0.072, 0.71, 6.0], "600 K": [0.005, 0.05, 0.49, 4.2], "900 K": [0.0035, 0.035, 0.35, 3.1]}, "conductivity_over_relaxation_time_by_axis_1e18_per_ohm_m_s": {"best conducting": {"300 K": [0.013, 0.13, 1.3, 11], "600 K": [0.0094, 0.094, 0.92, 8.1], "900 K": [0.0068, 0.068, 0.67, 5.9]}, "second": {"300 K": [0.0072, 0.072, 0.7, 5.6], "600 K": [0.0046, 0.046, 0.45, 3.8], "900 K": [0.0031, 0.031, 0.31, 2.6]}, "third": {"300 K": [0.0017, 0.017, 0.16, 1.1], "600 K": [0.001, 0.01, 0.099, 0.81], "900 K": [0.00072, 0.0072, 0.071, 0.62]}}, "fermi_level_above_the_conduction_band_bottom_eV": {"300 K": [-0.14, -0.08, -0.02, 0.06], "600 K": [-0.35, -0.23, -0.11, 0.03], "900 K": [-0.57, -0.39, -0.21, -0.02]}, "conductivity_mass_in_electron_masses": {"300 K": [3.9, 3.9, 4.0, 4.7], "600 K": [5.6, 5.6, 5.7, 6.7], "900 K": [8.0, 8.0, 8.1, 9.2]}, "seebeck_mass_in_electron_masses": {"300 K": [4.1, 4.1, 4.1, 4.0], "600 K": [3.4, 3.4, 3.4, 3.0], "900 K": [2.8, 2.8, 2.8, 2.5]}, "highest_power_factor_over_relaxation_time_1e10_W_per_m_K2_s": {"300 K": 8.1, "600 K": 10, "900 K": 9.1}, "doping_at_that_power_factor_per_cm3": {"300 K": 5e+20, "600 K": 6e+20, "900 K": 7e+20}, "seebeck_coefficient_at_that_power_factor_microvolt_per_K": {"300 K": -162, "600 K": -191, "900 K": -198}, "gap_of_these_bands_eV": 5.33}, "ground_state": {"method": "r²SCAN", "program": "dft", "energy_above_hull_meV_per_atom": 56, "magnetic_order": "none"}, "notes_on_the_results": {"notes": ["The bands are r²SCAN's, corrected by a fit to HSE06's own levels at 44 k-points. Near the edges the fit misses a point that is left out of it by about 4 meV, on average.", "The bands have a gap of 5.33 eV, against a gap of 4.01 eV in r²SCAN with spin–orbit coupling.", "Within 0.3 eV of their bottom, the conduction bands have minima at the zone-boundary point k = (0.5, 0, 0.5) (one valley) and at a point near k = (0.28, 0.27, 0.28) (2 valleys, 0.29 eV higher). Here k is in the reciprocal axes of the conventional cell. Valleys with a barrier of under 15 meV between them count as one."]}, "run_times": {"this_property": ["r²SCAN+SOC single point with band energies, 5 runs (20 atoms, 36 k-points): from 12 s (bands at 14 k-points) to 31 s (bands at 88 k-points) on 16 vCPUs, summing to 1.9 min.", "Gaussian-process model of a hybrid's correction to the bands, 3 runs: 1 to 3 s each on 4 vCPUs (Intel Xeon), summing to 5 s.", "HSE06+SOC single point with band energies, 2 runs (20 atoms, 3×3×3 k-mesh, light settings): 62 s (bands at 18 k-points) and 94 s (bands at 12 k-points) on 16 vCPUs.", "BoltzTraP2, band interpolation and Boltzmann transport (20 atoms, 9 bands, 281 irreducible k-points): 4 s on 4 vCPUs (AMD EPYC).", "BoltzTraP2, band interpolation and search for valleys (20 atoms, 9 bands, 281 irreducible k-points): 3 s on 4 vCPUs (AMD EPYC).", "Together these used 74 vCPU-minutes."]}}